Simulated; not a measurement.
{"formula": "PaCuP2", "space_group": "I4/mmm", "property": "Bader charges", "method": {"name": "r²SCAN, with Bader's analysis of the density", "program": "our DFT code", "known_error": "In our tests on over 100 crystals, our DFT code's and VASP's mean charges of an element differed by 0.01 e in the median, and by about 0.3 e at most, in perchlorates, where our DFT code's match a calculation with all the electrons."}, "notes": ["Sites are numbered by element in the order of the structure's list, and are given only where an element's atoms differ by 0.05 e or more.", "A Bader charge is not an oxidation state: in a salt it's usually smaller, and in an alloy it also counts how the atoms share the space.", "Our own script averages the atoms' charges, and gives any maximum of the density on a bond between two like atoms of a non-metal or metalloid to those atoms.", "Electrons between the atoms, as in an electride, count as an atom's unless the density has a maximum there.", "The values leave out spin–orbit coupling.", "The remaining notes are on the crystal's structure and ground state.", "Few compounds of Pa have been made, so a missing competing phase is likelier than usual.", "DFT can miss strong correlation in the 5f bands of protactinium, so the real states at the Fermi level may be quite different."], "structure": {"cell": {"a": 3.862, "c": 18.164}, "sites": [["Pa", "4e", 0, 0, 0.1083], ["Cu", "4d", 0, 0.5, 0.25], ["P", "4c", 0, 0.5, 0], ["P", "4e", 0, 0, 0.3294]], "relaxed_in": "r²SCAN", "starting_structure": "a calculated one from the Open Quantum Materials Database"}, "values": {"mean_charges_e": {"Pa": 1.81, "Cu": 0.14, "P": -0.98}, "charges_of_unlike_sites_e": {"P1": -0.82, "P2": -1.13}, "mean_basin_volumes_Å3": {"Pa": 18.8, "Cu": 11.8, "P": 18.5}}, "ground_state": {"method": "r²SCAN", "program": "our DFT code", "energy_above_hull_meV_per_atom": 42, "magnetic_order": "none"}, "run_times": {"this_property": ["Our DFT code, r²SCAN single point with Bader charges (8 atoms, 675 k-points): 43 s on 4 vCPUs (Intel Xeon)."]}}